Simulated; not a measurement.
{"material": "I4/m Nb₄N₅(001) on Fm-3m NbN(100)", "family": "joints between two conductors", "design": {"substrate": "NbN", "film": "Nb4N5", "fit": 1}, "method": "One abrupt interface between two stoichiometric slabs in vacuum, at 0 K, with the film strained to the substrate. Indices are on the axes of each space group's standard setting. Each crystal was relaxed beforehand in r²SCAN+rVV10 in VASP. The learned potential PET-MAD ranked its faces and endings, and with D3 chose the arrangement, and but for magnetic metals and some other magnets set the film's thinning and inner displacements and each slab's far face, which DFT holds as they are. r²SCAN+rVV10 in our DFT code (PAW, 480 eV, dipole correction) relaxed up to 6 Å on each side of the interface, and the same atoms of each slab alone, for up to three pairs of endings. The values are those of the pair with the highest work of separation less the cost of its two cuts, which is the potential's less what the bare slabs gain in DFT.", "check_against_measurements": {"summary": "The works were compared with published values for 30 pairs. The 6 pairs of solid elements, whose values rest on estimated surface energies, were 0.27 J/m² off (root mean square), but the 24 of a metal on a carbide, nitride or boride, mostly measured as liquid drops and then raised by 28% (the median by which the solid metals' calculated surface energies exceed their liquids' measured surface tensions), were 1.3 J/m² too high on average, and their differences hardly beat predicting none (1.15 against 1.26 J/m²). The work functions of 41 faces, nearly all of elements, were 0.31 eV off, and 0.11 eV too low on average. Works between other compounds, and the distance, are unchecked. About a fifth of the library was added after this comparison: most of its magnets, ordered alloys and semimetals, every crystal of over 24 atoms, and those with Pr, Nd or a noble gas.", "properties": {"work of separation": {"bar": "missed, with an error in a change of 1.18 J/m², against a bar of 0.45 and 1.44 for predicting no change", "least_change_taken_as_resolved": "1.45 J/m²"}, "contact potential": {"bar": "missed, with an error in a change of 0.41 eV, against a bar of 0.30 and 0.82 for predicting no change", "least_change_taken_as_resolved": "0.45 eV"}}}, "warnings": ["Nothing tests how far the two crystals would react in time, or whether this interface could be grown. Other faces, endings or oxygen contents can give very different values."], "substrate": {"formula": "NbN", "space_group": "Fm-3m", "lattice_lengths_A": [4.404, 4.404, 4.404], "face": "(100)", "cells_in_the_ending": 1, "outer_planes_before_relaxing": "NbN, NbN at 2.2 Å", "on_the_relaxed_bare_face": "each element's outermost atom lies at a depth of 0.0 Å for N and 0.3 Å for Nb", "bare_work_function_eV": 2.92}, "film": {"formula": "Nb4N5", "space_group": "I4/m", "lattice_lengths_A": [6.866, 6.866, 4.275], "face": "(001)", "cells_in_the_ending": 1, "outer_planes_before_relaxing": "Nb₄N₅, Nb₄N₅ at 2.1 Å", "on_the_relaxed_bare_face": "each element's outermost atom lies at a depth of 0.0 Å for N and 0.3 Å for Nb", "note": "The lattice lengths are the unstrained crystal's, and the bare levels the strained film's.", "bare_work_function_eV": 3.14}, "fit": "1 cell of Nb₄N₅(001) on 5 of NbN(100), with [010] along [01-3], in 48.5 Å² and 114 atoms; the film is strained by +1.4% and +1.4% in the plane and −0.4% along its normal", "values": {"work_of_separation_J_per_m2": 3.42, "shortest_distance_across_A": 2.17, "contact_potential_eV": 0.23}, "standard_errors": {}, "definitions": {"work_of_separation_J_per_m2": "The energy to part the interface into two relaxed slabs, with the film still strained.", "shortest_distance_across_A": "The shortest distance between an atom of the substrate and one of the film.", "contact_potential_eV": "The film's work function less the substrate's, on the bare faces that join."}, "search": ["the learned potential PET-MAD, with D3's dispersion, relaxed 32 placings, and has a work of separation of 3.19 J/m² for this one", "NbN ends, before relaxing and in one cell of its face, in NbN, NbN at 2.2 Å", "Nb₄N₅ ends, before relaxing and in one cell of its face, in Nb₄N₅, Nb₄N₅ at 2.1 Å"], "other_endings": [], "bonding": "shortest distance across 2.17 Å (Nb–N, the film's atom first); contacts within 1.17 times their covalent radii and 0.7 Å of both atoms' shortest: Nb–N 8.2 per nm² at 2.17–2.21 Å, N–Nb 10.3 per nm² at 2.17–2.25 Å", "structure": {"cell_A": [[3.114, 6.229, 0.0], [-6.229, 3.114, 0.0], [0.0, 0.0, 38.4]], "symbols": "Nb N Nb N Nb N Nb N Nb N Nb N Nb N Nb N Nb N Nb N Nb N Nb N Nb N Nb N Nb N Nb N Nb N Nb N Nb N Nb N Nb N Nb N Nb N Nb N Nb N Nb N Nb N Nb N Nb N Nb N Nb Nb Nb Nb N N N N N Nb Nb Nb Nb N N N N N Nb Nb Nb Nb N N N N N Nb Nb Nb Nb N N N N N Nb Nb Nb Nb N N N N N Nb Nb Nb Nb N N N N N", "substrate_atoms": 60, "positions_from_the_learned_potential_A": [[-1.55, 4.67, 7.48], [-3.11, 3.12, 7.2], [-3.11, 3.12, 9.4], [-1.56, 4.67, 9.59], [-1.56, 4.67, 11.75], [-3.11, 3.11, 11.75], [-3.17, 3.35, 13.93], [-1.52, 4.8, 13.96], [-1.8, 4.71, 16.15], [-3.19, 3.01, 16.11], [-3.18, 3.29, 18.32], [-1.58, 4.72, 18.37], [-1.55, 7.79, 7.48], [-3.11, 6.23, 7.2], [-3.11, 6.23, 9.4], [-1.56, 7.79, 9.59], [-1.56, 7.79, 11.75], [-3.11, 6.23, 11.75], [-3.2, 6.13, 13.95], [-1.64, 7.86, 13.9], [-1.65, 7.73, 16.08], [-3.28, 6.36, 16.12], [-3.17, 6.1, 18.3], [-1.66, 7.81, 18.29], [-4.67, 4.67, 7.48], [-6.22, 3.12, 7.2], [-6.23, 3.12, 9.4], [-4.67, 4.67, 9.59], [-4.67, 4.67, 11.75], [-6.23, 3.11, 11.75], [2.85, 6.29, 13.93], [-4.89, 4.7, 13.95], [-4.61, 4.71, 16.14], [-6.16, 3.16, 16.11], [2.86, 6.26, 18.31], [-4.88, 4.68, 18.3], [1.56, 4.67, 7.48], [0.01, 3.12, 7.2], [0.0, 3.12, 9.4], [1.56, 4.67, 9.59], [1.56, 4.67, 11.75], [0.0, 3.11, 11.75], [-0.19, 3.11, 13.88], [1.45, 4.57, 13.93], [1.48, 4.85, 16.11], [-0.11, 3.15, 16.12], [-0.17, 3.17, 18.42], [1.49, 4.56, 18.28], [-1.55, 1.56, 7.48], [0.01, 6.23, 7.2], [0.0, 6.23, 9.4], [-1.56, 1.56, 9.59], [-1.56, 1.56, 11.75], [0.0, 6.23, 11.75], [0.05, 6.29, 14.0], [-1.75, 1.7, 13.93], [-1.63, 1.44, 16.09], [-0.18, 6.2, 16.19], [-0.0, 6.21, 18.41], [-1.73, 1.66, 18.26], [-3.13, 6.35, 30.9], [-0.11, 3.09, 30.91], [-3.24, 3.22, 30.9], [-0.0, 6.23, 30.9], [-1.62, 4.73, 31.2], [1.43, 4.62, 31.1], [-4.67, 4.82, 31.1], [-1.52, 7.77, 31.1], [-1.73, 1.67, 31.1], [-1.51, 1.54, 28.93], [-1.74, 7.91, 28.94], [1.57, 4.83, 28.93], [-4.81, 4.61, 28.93], [-0.07, 0.05, 28.91], [-3.16, 3.15, 28.95], [-0.08, 6.3, 28.95], [-0.05, 3.19, 28.95], [-3.2, 6.26, 28.95], [-3.06, 6.26, 26.81], [-0.19, 3.19, 26.82], [-3.16, 3.28, 26.81], [-0.09, 6.16, 26.81], [-1.62, 4.72, 26.8], [1.48, 4.64, 26.8], [-4.73, 4.82, 26.8], [-1.54, 7.83, 26.8], [-1.71, 1.61, 26.8], [-1.5, 1.56, 24.7], [-1.75, 7.87, 24.69], [1.54, 4.85, 24.7], [-4.79, 4.61, 24.69], [-0.07, 0.05, 24.7], [-3.18, 3.09, 24.7], [-0.07, 6.35, 24.7], [-0.0, 3.17, 24.71], [-3.26, 6.28, 24.7], [-3.06, 6.22, 22.59], [-0.21, 3.19, 22.6], [-3.15, 3.29, 22.59], [-0.12, 6.17, 22.59], [-1.62, 4.71, 22.6], [1.46, 4.63, 22.59], [-4.74, 4.8, 22.59], [-1.58, 7.86, 22.6], [-1.72, 1.62, 22.57], [-1.54, 1.56, 20.46], [-1.74, 7.81, 20.55], [1.48, 4.83, 20.48], [-4.7, 4.65, 20.5], [-0.03, 0.04, 20.52], [-3.19, 3.05, 20.45], [-0.11, 6.34, 20.48], [-0.01, 3.16, 20.48], [-3.27, 6.28, 20.44]], "relaxed_positions_A": [[-1.55, 4.67, 7.48], [-3.11, 3.12, 7.2], [-3.11, 3.12, 9.4], [-1.56, 4.67, 9.59], [-1.56, 4.67, 11.75], [-3.11, 3.11, 11.75], [-3.14, 3.33, 13.88], [-1.42, 4.76, 14.0], [-1.65, 4.63, 16.24], [-3.07, 3.02, 16.05], [-3.12, 3.25, 18.28], [-1.49, 4.76, 18.45], [-1.55, 7.79, 7.48], [-3.11, 6.23, 7.2], [-3.11, 6.23, 9.4], [-1.56, 7.79, 9.59], [-1.56, 7.79, 11.75], [-3.11, 6.23, 11.75], [-3.12, 6.03, 13.89], [-1.56, 7.8, 13.9], [-1.56, 7.85, 16.19], [-3.12, 6.33, 16.1], [-3.07, 6.02, 18.3], [-1.56, 7.78, 18.34], [-4.67, 4.67, 7.48], [-6.22, 3.12, 7.2], [-6.23, 3.12, 9.4], [-4.67, 4.67, 9.59], [-4.67, 4.67, 11.75], [-6.23, 3.11, 11.75], [2.9, 6.25, 13.86], [-4.85, 4.65, 14.01], [-4.54, 4.68, 16.24], [-6.16, 3.15, 16.07], [2.99, 6.2, 18.3], [-4.82, 4.68, 18.37], [1.56, 4.67, 7.48], [0.01, 3.12, 7.2], [0.0, 3.12, 9.4], [1.56, 4.67, 9.59], [1.56, 4.67, 11.75], [0.0, 3.11, 11.75], [0.01, 3.21, 13.88], [1.64, 4.56, 14.04], [1.5, 4.78, 16.26], [0.01, 3.11, 16.13], [-0.09, 3.31, 18.33], [1.63, 4.55, 18.39], [-1.55, 1.56, 7.48], [0.01, 6.23, 7.2], [0.0, 6.23, 9.4], [-1.56, 1.56, 9.59], [-1.56, 1.56, 11.75], [0.0, 6.23, 11.75], [0.2, 6.26, 13.9], [-1.59, 1.75, 13.99], [-1.56, 1.42, 16.21], [-0.13, 6.22, 16.06], [0.14, 6.24, 18.29], [-1.53, 1.7, 18.36], [-3.06, 6.33, 30.97], [-0.04, 3.06, 30.98], [-3.18, 3.2, 30.98], [0.07, 6.2, 30.97], [-1.55, 4.7, 31.27], [1.5, 4.59, 31.17], [-4.6, 4.8, 31.17], [-1.45, 7.75, 31.17], [-1.66, 1.65, 31.17], [-1.44, 1.51, 29.0], [-1.67, 7.89, 29.01], [1.63, 4.81, 29.01], [-4.74, 4.59, 29.01], [0.0, 0.03, 28.98], [-3.09, 3.12, 29.03], [-0.02, 6.28, 29.03], [0.02, 3.16, 29.03], [-3.13, 6.24, 29.02], [-2.99, 6.24, 26.88], [-0.12, 3.17, 26.89], [-3.09, 3.26, 26.88], [-0.03, 6.14, 26.88], [-1.56, 4.7, 26.87], [1.55, 4.62, 26.87], [-4.66, 4.79, 26.87], [-1.47, 7.81, 26.87], [-1.64, 1.59, 26.87], [-1.44, 1.57, 24.7], [-1.66, 7.84, 24.7], [1.59, 4.82, 24.7], [-4.71, 4.57, 24.7], [-0.0, 0.02, 24.73], [-3.11, 3.07, 24.78], [-0.0, 6.33, 24.78], [0.08, 3.14, 24.78], [-3.19, 6.26, 24.78], [-2.97, 6.22, 22.64], [-0.14, 3.17, 22.65], [-3.09, 3.27, 22.62], [-0.02, 6.13, 22.62], [-1.56, 4.7, 22.63], [1.56, 4.61, 22.62], [-4.68, 4.78, 22.63], [-1.49, 7.83, 22.61], [-1.63, 1.56, 22.62], [-1.45, 1.57, 20.57], [-1.69, 7.82, 20.54], [1.54, 4.78, 20.55], [-4.61, 4.65, 20.54], [0.01, 0.05, 20.54], [-3.11, 3.05, 20.46], [0.01, 6.35, 20.47], [0.07, 3.14, 20.49], [-3.18, 6.24, 20.48]], "largest_force_eV_per_A": 0.077}, "run_times": ["structure search with the learned potential PET-MAD and D3 (114 atoms): 224 s on 16 vCPUs (AMD EPYC).", "r²SCAN+rVV10 relaxation of a slab in our DFT code, 3 runs (54 to 114 atoms): 33 to 178 s each on 16 vCPUs (AMD EPYC, Intel Xeon).", "r²SCAN+rVV10 single point of a slab in our DFT code, 3 runs (54 to 114 atoms): 64 to 162 s each on 16 vCPUs (AMD EPYC, Intel Xeon)."]}